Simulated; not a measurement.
{"formula": "Co2FeAl", "space_group": "Fm-3m", "property": "surface energy and work function", "of": {"face": "(1 1 1)", "termination": "half a plane of Fe, with Co at 0.82 Å beneath it as cut"}, "method": {"name": "r²SCAN on a slab", "program": "dft", "known_error": "In our r²SCAN tests on four faces of Fe and Ni, work functions were 0.25 to 1.0 eV too low, and Fe's mean surface energy matched measurement; other magnets' are untested."}, "notes": ["The slab was started in the crystal's magnetic order, and no other was tried at the face.", "The surface stress is rough: in our test on one face of a metal, it went from 0.8 to 1.9 N/m with the mesh and the thickness.", "The moments are sizes, for each element's outermost atoms, however deep those lie. Each is within a sphere whose radius is about 0.4 of its atom's shortest bond, so a change in that bond at the face changes the value by that alone.", "The cut leaves half of one plane on each side, and a face that ends in a whole plane can have very different values.", "The cut breaks 28.8 Co–Fe (2.45 Å), 21.6 Co–Co (2.83 Å), 21.6 Fe–Al (2.83 Å) and 14.4 Co–Al (2.45 Å) bonds per nm², for the two new faces together.", "The slab is bare and stoichiometric. A learned potential (PET-OMat) chose its cut and starting positions, from which r²SCAN relaxed it. A reconstruction may have been missed, and no other thickness was tried.", "The remaining notes are on the crystal's structure and ground state.", "r²SCAN can give a metal moments that are too large, or that the real one lacks, and can choose the wrong order."], "structure": {"cell": {"a": 5.659}, "sites": [["Co", "8c", 0.25, 0.25, 0.25], ["Fe", "4a", 0, 0, 0], ["Al", "4b", 0.5, 0.5, 0.5]], "relaxed_in": "r²SCAN", "starting_structure": "a calculated one from the Materials Project", "slab": {"atoms": 32, "thickness_A": 13.1, "surface_cell": {"a": 4.0, "b": 6.93, "gamma": 90.0}}}, "values": {"surface_energy_J_per_m2": 3.08, "work_function_eV": 4.02, "tensile_surface_stress_averaged_over_directions_N_per_m": 0.0, "outer_atoms_move_out_from_slab_middle_A": {"Fe": -0.18}, "moment_within_spheres_of_topmost_atoms_μB": {"Fe": 3.06, "Co": 1.68}, "their_moment_within_spheres_in_the_crystal_μB": {"Fe": 2.93, "Co": 1.3}}, "ground_state": {"method": "r²SCAN", "program": "dft", "energy_above_hull_meV_per_atom": 0, "magnetic_order": "ferromagnetic"}, "notes_on_the_results": {"notes": ["Another cut of this face gives 2.98 J/m², as the mean of its two sides.", "Another cut of this face gives 2.9 J/m², as the mean of its two sides."]}, "run_times": {"this_property": ["The learned potential PET-OMat, first guess at the structure, which DFT may not use (4 atoms): 10 s on 4 vCPUs (AMD EPYC).", "The learned potential PET-OMat, screening and relaxations of candidate slabs, 3 runs (at most 96 atoms): from 32 s (1 face) to 60 s (7 faces) on 16 vCPUs (AMD EPYC), summing to 2.1 min.", "r²SCAN relaxation in a fixed cell, 5 runs (spin-polarised, cell with vacuum): from 90 s (16 atoms, 81 k-points, 4 steps) to 8.3 min (32 atoms, 54 k-points, 6 steps) on 16 vCPUs (AMD EPYC), summing to 26 min.", "r²SCAN single point, 6 runs (spin-polarised): from 69 s (16 atoms, 196 k-points, cell with vacuum) to 15 min (32 atoms, 112 k-points, cell with vacuum) on 16 vCPUs, summing to 25 min.", "r²SCAN single point, 3 runs (4 atoms, spin-polarised): from 62 s (4,508 k-points) to 2.2 min (4,620 k-points) on 4 vCPUs (AMD EPYC), summing to 4.3 min.", "r²SCAN relaxation in a fixed cell, with its SCF unconverged (16 atoms, 81 k-points, spin-polarised, cell with vacuum): 91 s on 16 vCPUs (AMD EPYC).", "Together these used 15 vCPU-hours.", "These runs were for 5 cuts of its faces together."]}}